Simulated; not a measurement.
{"formula": "V8Os", "space_group": "I4/mmm", "property": "Mössbauer parameters", "of": {"nucleus": "189Os"}, "method": {"name": "r²SCAN", "program": "dft", "known_error": "These runs use's own PAW data, which differ from the ground state's."}, "notes": ["The parameters are for atoms at rest. Velocities are for the γ ray of 36.2 keV. The coupling is eQVzz, for the ground level's tabulated quadrupole moment Q of +860 mb (Stone, IAEA, INDC(NDS)-0833, 2021).", "The isomer shift is against a source of ¹⁸⁹Ir, from the density at the nucleus by a straight line that is fitted to the measured shifts of 5 sites. So few sites, none of them in an alloy, make the known error itself unsure, and three of them are complex ions, which we calculated in salts of our own choice. We haven't compared this nucleus's calculated couplings with measured ones.", "Spin–orbit coupling is left out, which can move the gradients at and beside Os. In our tests it moved some heavy elements' by next to nothing, and Bi's in Bi₂Se₃ by over half."], "structure": {"cell": {"a": 8.971, "c": 2.965}, "sites": [["V", "8h", 0.3327, 0.3327, 0], ["V", "8i", 0.3355, 0, 0], ["Os", "2a", 0, 0, 0]], "relaxed_in": "r²SCAN", "starting_structure": "a calculated one from the Open Quantum Materials Database"}, "values": {"sites": {"Os": {"isomer_shift_mm_per_s": -1.69, "quadrupole_coupling_mm_per_s": 6.51, "Vzz_1e21_V_per_m2": 9.13, "asymmetry": 0, "Vzz_axis": "along c"}}}, "ground_state": {"method": "r²SCAN", "program": "dft", "energy_above_hull_meV_per_atom": null, "magnetic_order": "none"}, "notes_on_the_results": {"notes": ["By Löwdin's projections in the DFT code, Os's d orbitals hold 7.04 electrons, and dxy + dx²−y² − (dxz + dyz)/2 − dz² is +0.06, with z along the axis of Vzz. These counts move charge from anions to cations, so they compare only between sites with like neighbours, and to about 0.03 electron. A positive imbalance makes Vzz more positive, but uneven p orbitals, which aren't counted, often outweigh it.", "The remaining notes are on the crystal's structure and ground state.", "We don't give the energy above the hull, which is in doubt."]}, "run_times": {"this_property": ["r²SCAN single point with electric field gradients (9 atoms, 3,645 k-points): 67 s on 4 vCPUs (Intel Xeon).", "r²SCAN single point with electric field gradients on a coarser k-mesh as a check (9 atoms, 1,500 k-points): 23 s on 4 vCPUs (Intel Xeon).", "r²SCAN single point (9 atoms, 768 k-points): 12 s on 4 vCPUs (AMD EPYC).", "Together these used 6.8 vCPU-minutes."]}}